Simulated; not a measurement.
{"formula": "InZr3F15", "space_group": "R-3c", "property": "electric field gradients and quadrupole couplings", "method": {"name": "r²SCAN", "program": "dft", "known_error": "In our tests on 74 crystals, 83 quadrupole couplings of various elements lay typically 10% from the measured ones, and within 25% four times in five, though small ones can be far off."}, "notes": ["The gradients are for atoms at rest. Vzz is the tensor's principal value of largest size. A coupling is the size of eQVzz/h, for the isotope's tabulated quadrupole moment Q (Stone, IAEA, INDC(NDS)-0833, 2021). A site's number counts its element's sites in the structure's order.", "Spin–orbit coupling is left out, which can move the gradients at and beside In. In our tests it moved some heavy elements' by next to nothing, and Bi's in Bi₂Se₃ by over half.", "The remaining notes are on the crystal's structure and ground state.", "The gap of a halide in r²SCAN is typically 25 to 35% too narrow, by our tests."], "structure": {"cell": {"a": 12.125, "c": 11.135}, "sites": [["In", "6a", 0, 0, 0.25], ["Zr", "18e", 0.4304, 0, 0.25], ["F", "18e", 0.7119, 0, 0.25], ["F", "36f", 0.0513, 0.4753, 0.6236], ["F", "36f", 0.0761, 0.1593, 0.1393]], "relaxed_in": "r²SCAN", "starting_structure": "a calculated one from the Materials Project"}, "values": {"sites": {"In": {"Vzz_1e21_V_per_m2": -0.8, "asymmetry": 0.0, "Vzz_axis": "along c", "isotope": "115In", "quadrupole_coupling_size_MHz": 14.9, "highest_NQR_line_MHz": 2.49}, "Zr": {"Vzz_1e21_V_per_m2": -4.31, "asymmetry": 0.54, "isotope": "91Zr", "quadrupole_coupling_size_MHz": 18.3, "highest_NQR_line_MHz": 5.23}, "F1": {"Vzz_1e21_V_per_m2": 11.4, "asymmetry": 0.14}, "F2": {"Vzz_1e21_V_per_m2": 9.57, "asymmetry": 0.09}, "F3": {"Vzz_1e21_V_per_m2": 11.9, "asymmetry": 0.11}}}, "ground_state": {"method": "r²SCAN", "program": "dft", "energy_above_hull_meV_per_atom": 0, "magnetic_order": "none"}, "notes_on_the_results": {"notes": ["By Löwdin's projections, In's p orbital along the axis of Vzz holds 0.32 electrons, and the two across it 0.32 each on average. These counts move charge from anions to cations, so they compare only between sites with like neighbours, and to about 0.03 electron. In our tests an imbalance of under 0.2 electron followed the gradient poorly."]}, "run_times": {"this_property": ["r²SCAN single point with electric field gradients (38 atoms, 100 k-points): 11 s on 16 vCPUs (AMD EPYC).", "r²SCAN single point (38 atoms, 100 k-points): 16 s on 16 vCPUs (AMD EPYC).", "Together these used 7.2 vCPU-minutes."]}}